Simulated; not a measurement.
{"formula": "Tl6SCl4", "space_group": "P4/mnc", "property": "electronic permittivity and Born charges", "method": {"name": "HSE06 perturbation theory, with the ions held, on the structure from r²SCAN+rVV10", "program": "dft", "known_error": "In our tests of HSE06 on 19 crystals without moments, the electronic permittivity was typically 2% from the measured one, and at worst 35% too low."}, "notes": ["The indices and the reflectance, at normal incidence, hold well below the gap and above the vibrations, and the polarisability is by Clausius and Mossotti's relation. A single permittivity is a mean over directions, and the single index and the reflectance follow from the mean electronic permittivity. The principal indices are listed lowest first, and the birefringence is their spread.", "Tensors have x along a and y in the plane of a and b, and a Born tensor is that of the atom at its site's listed position, with a row for each direction of the field. An element's sites are numbered in the structure's order.", "The structure's stability wasn't tested in HSE06.", "The values leave out spin–orbit coupling.", "The remaining notes are on the crystal's structure and ground state.", "Without spin–orbit coupling, the gap in r²SCAN+rVV10 of a halide of Tl or Pb is typically about 10% too narrow.", "With spin–orbit coupling a gap in r²SCAN+rVV10 is usually too narrow, so it needn't be nearer the real one than the gap without."], "caution": "Some of these results are doubtful; see the notes after them.", "values": {"electronic_permittivity": 5.99, "refractive_index": 2.45, "principal_refractive_indices": [2.398, 2.398, 2.543], "birefringence": 0.146, "reflectance_below_the_gap": 0.176, "electronic_polarisability_Å3_per_formula_unit": 47.2, "electronic_permittivity_tensor": [[5.75, 0, 0], [0, 5.75, 0], [0, 0, 6.47]], "born_charges_e": [{"site": "Tl1", "mean": 2.04, "tensor": [[1.8, -0.04, 0], [0.04, 1.8, 0], [0, 0, 2.52]]}, {"site": "Tl2", "mean": 1.94, "tensor": [[1.57, 0.21, 0], [0.19, 2.41, 0], [0, 0, 1.84]]}, {"site": "S", "mean": -3.7, "tensor": [[-3.25, 0.11, 0], [-0.11, -3.25, 0], [0, 0, -4.6]]}, {"site": "Cl", "mean": -2.03, "tensor": [[-2.08, 0.28, -0.11], [0.28, -2.08, 0.11], [-0.13, 0.13, -1.95]]}]}, "structure": {"cell": {"a": 8.311, "c": 9.167}, "sites": [["Tl", "4e", 0, 0, 0.3069], ["Tl", "8h", 0.1223, 0.328, 0], ["S", "2a", 0, 0, 0], ["Cl", "8g", 0.1635, 0.6635, 0.25]], "relaxed_in": "r²SCAN+rVV10", "starting_structure": "a calculated one from the Materials Project"}, "ground_state": {"method": "r²SCAN+rVV10", "program": "dft", "energy_above_hull_meV_per_atom": 0, "magnetic_order": "none"}, "notes_on_the_results": {"notes": ["Those differ slightly, which adds to the error of any difference between the runs, and can by itself fail a check.", "The field's first k-mesh was too coarse, so HSE06's response is from a finer one."]}, "run_times": {"this_property": ["HSE06 single point (22 atoms, 8 k-points): 20 s on 16 vCPUs (AMD EPYC).", "HSE06 DFPT permittivity and Born charges with their ground state (22 atoms, 8 k-points): 11 min on 32 vCPUs (AMD EPYC).", "r²SCAN DFPT permittivity and Born charges with their ground state (22 atoms, 8 k-points): 82 s on 16 vCPUs (AMD EPYC).", "r²SCAN DFPT permittivity and Born charges with their ground state (22 atoms, 36 k-points, 5×5×5 k-mesh for the density and further k-points of its own for the field's response): 1.8 min on 16 vCPUs (AMD EPYC).", "HSE06 DFPT permittivity and Born charges with their ground state (22 atoms, 32 k-points, further k-points of its own for the field's response): 17 min on 32 vCPUs (AMD EPYC).", "Together these used 16 vCPU-hours."]}}